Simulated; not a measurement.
{"formula": "Rh4IrCu", "space_group": "C2/m", "property": "orbital make-up of the electronic states", "method": {"name": "r²SCAN, with Löwdin's projections of the states", "program": "our DFT code", "known_error": "In our tests on 61 crystals, our DFT code and VASP agreed within 0.05 eV on a centre and 1 point on a share nine times in ten, but another choice of orbitals often changes a share by 10 to 60% of itself, and typically moves a centre by 0.1 eV, or by 0.3 for an early metal's d and 0.7 for a metal's p."}, "notes": ["Our DFT code projects the states on free atoms' orbitals, made orthogonal by Löwdin's method, and our own script averages over energy, so counts and shares are approximate.", "A shell's centre is the mean energy of the middle 80% of its filled states, over all its element's atoms, and its marks are the means around their 10% and 90% points. Its count includes its share of the bonds, so a formally empty shell has one too.", "Energies are from the Fermi level, and states are counted down to −12 eV. A shell may have gaps between its marks, so its centre is a mean and needn't be a level. Weight in a distant band can pull a mark far out, and the centre too.", "Densities of states are of both spins, and are converged to about 5%, except beside narrow peaks and in dips. Those at the Fermi level are averaged over about 0.1 eV, so beside a steep edge they take in its tail.", "The rest of the states lies in shells that aren't named, such as most elements' outer s, or in no orbital, as between the atoms. Most metals' empty p shells aren't projected on, so their neighbours' counts and shares take in part of that weight.", "These states are calculated without spin–orbit coupling, which would split Ir 5d."], "caution": "The crystal's structure or ground state is in some doubt; see the notes after the results.", "values": {"filled_shells": {"Rh 4d": {"electrons_per_atom": 8.2, "centre_eV": -3.04, "lower_mark_eV": -5.6, "upper_mark_eV": -0.6}, "Ir 5d": {"electrons_per_atom": 7.8, "centre_eV": -3.68, "lower_mark_eV": -6.1, "upper_mark_eV": -0.8}, "Cu 3d": {"electrons_per_atom": 9.7, "centre_eV": -2.73, "lower_mark_eV": -4.3, "upper_mark_eV": -1.3}}, "states_at_the_fermi_level_per_eV_per_atom": 1.4, "mean_states_per_eV_per_atom_in_ranges_from_the_fermi_level": {"−1.5 to 0 eV": 1.27, "−0.3 to 0 eV": 1.27, "0 to 0.3 eV": 1.31, "0 to 1.5 eV": 0.88}, "shares_at_the_fermi_level_percent": {"Rh 4d": 77, "Ir 5d": 12, "Cu 3d": 6, "the rest": 5}, "states_at_the_fermi_level_per_eV_per_atom_of_its_element": {"Rh 4d": 1.62, "Ir 5d": 0.98, "Cu 3d": 0.46}}, "structure": {"cell": {"a": 8.861, "b": 2.687, "c": 7.533, "beta": 115.17}, "sites": [["Rh", "4i", 0.3321, 0, 0.6635], ["Rh", "4i", 0.3354, 0, 0.1684], ["Ir", "2a", 0, 0, 0], ["Cu", "2c", 0, 0, 0.5]], "relaxed_in": "r²SCAN", "starting_structure": "a calculated one from the Alexandria database"}, "ground_state": {"method": "r²SCAN", "program": "our DFT code", "energy_above_hull_meV_per_atom": 47, "magnetic_order": "ferromagnetic", "kind_of_order_is_decided_in_this_method": false}, "notes_on_the_results": {"notes": ["Within 1.5 eV of the Fermi level the density of states, per eV and atom and averaged over about 0.1 eV, is highest (1.61) at −1.40 eV. Within 1.5 eV of the Fermi level it is lowest (0.27) at the upper end of that range.", "The remaining notes are on the crystal's structure and ground state.", "The magnetic order is undecided, since the lowest states are too close to rank with confidence. DFT often gives a metal weak moments that the real one lacks, so this one's may not be real."]}, "run_times": {"this_property": ["Our DFT code, r²SCAN single point with density of states, 2 runs (6 atoms, 26×26×26 k-mesh for the density of states, spin-polarised): 6.2 min (14×14×14 k-mesh) and 9.7 min (21×21×21 k-mesh) on 16 vCPUs (AMD EPYC)."]}}